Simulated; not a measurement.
{"formula": "Ag2SnTe2Se", "space_group": "Cmc2_1", "property": "self-trapping of a carrier as a small polaron", "of": {"carrier": "hole"}, "method": {"name": "r²SCAN+rVV10 supercell at one k-point, searched from several distortions in PBEsol, with the carrier's self-interaction avoided by taking its energy from an orbital of the distorted, neutral cell and its forces from a run with a twentieth of it, and corrected for the cell's size", "program": "VASP 6.6.1, with our DFT code for the permittivities, and pydefect 0.10.1 for the correction", "known_error": "In 34 cases in oxides and halides, of which only three were free holes, it agreed with measurement on whether a carrier traps itself."}, "notes": ["The values leave out spin–orbit coupling.", "The remaining notes are on the crystal's structure and ground state.", "The ground state's two gaps alone don't show whether spin–orbit coupling has inverted the bands.", "r²SCAN+rVV10 puts Cu's and Ag's filled d levels too high, so such a compound's gap is typically 0.6 to 1.1 eV too narrow, and can close."], "caution": "Some of these results are doubtful; see the notes after them.", "values": {"trapping_energy_eV": null}, "structure": {"cell": {"a": 13.449, "b": 7.629, "c": 7.246}, "sites": [["Ag", "8b", 0.1559, 0.1683, 0], ["Sn", "4a", 0, 0.3402, 0.494], ["Te", "8b", 0.1681, 0.1746, 0.379], ["Se", "4a", 0, 0.3385, 0.8631]], "relaxed_in": "r²SCAN+rVV10", "starting_structure": "a calculated one from the Alexandria database"}, "ground_state": {"method": "r²SCAN+rVV10", "program": "our DFT code", "energy_above_hull_meV_per_atom": 58, "magnetic_order": "none"}, "notes_on_the_results": {"notes": ["The supercell has 48 atoms, and its images lie 10.5 Å apart. In that cell, at one mean-value k-point, away from Γ, VASP relaxed six starting distortions with PBEsol. In r²SCAN+rVV10, at that k-point, the undistorted cell's highest filled orbital is 44% on Te, 35% on Ag and 16% on Se, counting only what lies within spheres about the atoms. The hole's level is the energy of the highest filled orbital of the distorted, neutral cell.", "Self-trapping energy: not settled, since from one starting structure its level reached the other band edge, which a semilocal gap puts too near, and the method can't follow it there.", "No starting structure that finished left the hole localised."]}, "run_times": {"this_property": ["Our DFT code, r²SCAN single point, 2 runs (12 atoms): 32 s (36 k-points) and 43 s (5×5×5 k-mesh) on 4 vCPUs (Intel Xeon).", "Our DFT code, r²SCAN single point with band energies, 2 runs (12 atoms, 72 k-points): 37 s (bands at 11 k-points) and 3.5 min (bands at 76 k-points) on 4 vCPUs.", "Our DFT code, r²SCAN DFPT permittivity and Born charges with their ground state (12 atoms, 3×3×3 k-mesh): 3.4 min on 16 vCPUs (AMD EPYC).", "Our DFT code, r²SCAN DFPT Γ-point phonons with their ground state (12 atoms, 3×3×3 k-mesh): 40 min on 16 vCPUs (AMD EPYC)."]}}